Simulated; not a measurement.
{"formula": "CuTiF6", "space_group": "P-1", "property": "relaxed structure and formation energy", "method": {"name": "r²SCAN+U (U = 3 eV on Cu and 1.4 eV on Ti)", "program": "dft", "known_error": "On oxides, oxysalts and halides of mono- and divalent Cu in our tests, each left out of the fit of its elements' energies, it missed measured formation enthalpies by 0.02 eV per atom on average. Its competing phases and elements may have used any of our builds. Put on one zero, their energies agreed within 0.13 meV per atom in nine of ten, but about one magnetic run in fifty ended in another state."}, "notes": ["The hull is built from a list of measured and predicted phases of these elements, in the same method. Most of those were relaxed by a learned potential and then loosely by DFT, which in a few left the potential's cell as it was.", "The energies of the metals with a U, and of O₂, F₂ and Cl₂, each have a shift that is fitted to measured formation enthalpies.", "In our tests on fluorides of Cr and Co, the method favoured the metal's higher valence by about 0.2 eV per metal atom, which bears on the energy above the hull.", "A label such as F1 counts that element's sites, in the structure's order.", "The formation energy is relative to Cu's fitted energy, Ti's fitted energy and F₂'s fitted energy.", "The relaxed crystal is itself among the listed phases, one from the Materials Project.", "Its gap is called direct or indirect in the zone of the magnetic cell, which is twice as large as the crystal's primitive cell and folds its bands.", "In our tests on five chlorides and bromides, the gap in r²SCAN with a U was up to 1.5 eV too narrow. We have tested no fluoride, whose gap may be several eV too narrow.", "r²SCAN+U can choose the wrong magnetic order, or give one to a crystal that really has none.", "With a U, an order of the d orbitals can distort a crystal far more than it really does."], "caution": "Some of these results are doubtful; see the notes after them.", "values": {"formation_energy_eV_per_atom": -2.97, "energy_above_hull_meV_per_atom": 0, "band_gap_eV": 2.88, "gap_is_direct": false, "least_direct_gap_eV": 2.9, "density_g_per_cm3": 3.7, "volume_Å3_per_atom": 12.65, "magnetic_order": "antiferromagnetic", "kind_of_order_is_decided_in_this_method": true, "net_moment_μB_per_formula_unit": 0.0, "dimensions_of_bonding": 3, "is_polar": false, "nearest_neighbours_Å": {"Ti–F": 1.86, "Cu–F": 1.89}, "neighbours": {"Cu": "6 F (2 at 1.89 and 4 at 2.07 Å) [CuF₆ octahedron]", "Ti": "6 F (4 at 1.86 and 2 at 1.91 Å) [TiF₆ octahedron]", "F1": "1 Cu at 1.89 Å and 1 Ti at 1.91 Å (Cu–F–Ti 145°)", "F2": "1 Ti at 1.86 Å and 1 Cu at 2.07 Å (Ti–F–Cu 144°)", "F3": "1 Ti at 1.86 Å and 1 Cu at 2.07 Å (Ti–F–Cu 145°)"}, "shortest_distances_of_other_pairs_Å": {"Cu–Ti": 3.62}, "lowest_mixture_of_other_formulas": [{"formula": "TiF4", "space_group": "Pnma", "share_of_atoms": 0.625, "formation_energy_eV_per_atom": -3.579, "structure_is_from": "the Materials Project"}, {"formula": "CuF2", "space_group": "P2_1/c", "share_of_atoms": 0.375, "formation_energy_eV_per_atom": -1.878, "structure_is_from": "the Materials Project"}], "energy_above_that_mixture_meV_per_atom": -29}, "structure": {"cell": {"a": 5.038, "b": 5.095, "c": 5.32, "alpha": 91.82, "beta": 116.54, "gamma": 119.06}, "sites": [["Cu", "1a", 0, 0, 0], ["Ti", "1g", 0, 0.5, 0.5], ["F", "2i", 0.1103, 0.8608, 0.7486], ["F", "2i", 0.1202, 0.7372, 0.2644], ["F", "2i", 0.4716, 0.6214, 0.7373]], "relaxed_in": "r²SCAN+U (U = 3 eV on Cu and 1.4 eV on Ti)", "before_relaxation": {"source": "a calculated one from the Open Quantum Materials Database", "space_group": "R-3", "cell": {"a": 4.73, "c": 13.416}, "sites": [["Cu", "3a", 0, 0, 0], ["Ti", "3b", 0, 0, 0.5], ["F", "18f", 0.0044, 0.3266, 0.4189]]}}, "notes_on_the_results": {"notes": ["DFT reaches this structure both by itself and after a learned potential has taken the relaxation's first steps. No distortion of lower symmetry was looked for, except any that an order of spins or orbitals brings, so the crystal may be unstable against one.", "The lowest orders that were compared lie within 1 meV per magnetic atom of each other, so in this method the crystal would order only below about 10 K, if at all, unless other pairs of spins couple more strongly.", "The crystal's relaxation began in space group R-3 with 8 atoms in the primitive cell, and didn't keep that symmetry.", "Through its 6 F, Cu shares corners with 6 Ti. Through its 6 F, Ti shares corners with 6 Cu.", "No other structure of this formula was found to lie lower.", "Occupations of the d shells' natural orbitals, out of 1 for each spin, with U = 3 eV on Cu and 1.4 eV on Ti: Cu, majority 1.00, 0.99 × 4 and minority 1.00, 0.99 × 3, 0.16; Ti, 0.26, 0.24, 0.16, 0.15 × 2 in both spins.", "The electrons with a U may settle in several states, and this is the lowest that a search found in this cell. The orbitals with a U have less symmetry than the starting structure, and the atoms were free to follow."]}, "run_times": {"relaxation_and_ground_state": ["The learned potential PET-MAD, first guess at the structure, which DFT may not use (8 atoms): 13 s on 4 vCPUs (AMD EPYC).", "r²SCAN+U single point, 2 runs (8 atoms, spin-polarised): 13 s (98 k-points) and 13 s (100 k-points) on 4 vCPUs (AMD EPYC).", "r²SCAN+U search for the lowest filling of the orbitals, 5 runs (spin-polarised, light settings): from 16 s (16 atoms, 18 k-points) to 35 s (8 atoms, 3×3×3 k-mesh) on 4 vCPUs (AMD EPYC), summing to 2.5 min.", "r²SCAN+U single point, 29 runs: from 8 s (8 atoms, 5×5×5 k-mesh, light settings) to 29 s (8 atoms, 392 k-points, spin-polarised, light settings) on 4 vCPUs (AMD EPYC), summing to 8.2 min.", "r²SCAN+U single point, 12 runs (spin-polarised): from 9 s (16 atoms, 60 k-points, light settings) to 28 s (16 atoms, 192 k-points) on 16 vCPUs (AMD EPYC), summing to 2.9 min.", "r²SCAN+U relaxation, 2 runs (8 atoms, spin-polarised, 7 steps): 26 s (98 k-points) and 26 s (81 k-points) on 4 vCPUs (AMD EPYC).", "r²SCAN+U relaxation, 3 runs (8 atoms, spin-polarised): from 8 s (4×4×4 k-mesh, 2 steps) to 40 s (5×5×5 k-mesh, 22 steps) on 16 vCPUs (AMD EPYC), summing to 64 s.", "r²SCAN+U single point with band energies, 2 runs (16 atoms, 192 k-points, spin-polarised): 22 s (bands at 133 k-points) and 28 s (bands at 51 k-points) on 16 vCPUs (AMD EPYC).", "Together these used 2.1 vCPU-hours."]}}